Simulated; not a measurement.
{"formula": "MnAu4Bi", "space_group": "P4/mmm", "property": "plasma frequency and Fermi velocity", "method": {"name": "r²SCAN", "program": "The DFT code and BoltzTraP2 26.3.1", "known_error": "In our tests on 28 metals, its plasma frequencies missed the measured ones by 13% in the median and were mostly too high, most of all in the magnets Fe and FeSn, at 1.7 and 2.6 times the measured."}, "notes": ["BoltzTraP2 interpolated the bands from 1085 irreducible k-points. The sums over the Fermi surface are at 300 K, without spin–orbit coupling. The plasma frequency is Drude's, unscreened. All electrons are taken to have one mean free path λ, which isn't calculated. Correlations that make electrons heavier are left out.", "These are the figures of the magnetic order that is given, and can change much with that order.", "The remaining notes are on the crystal's structure and ground state.", "r²SCAN can give a metal moments that are too large, or that the real one lacks, and can choose the wrong order."], "caution": "The crystal's structure or ground state is in some doubt; see the notes after the results.", "values": {"plasma_frequency_eV": 6.07, "rms_fermi_velocity_1e5_m_per_s": 9.43, "resistivity_times_mean_free_path_1e-16_ohm_m2": 13.2, "lowest_plasma_frequency_eV": 5.33, "highest_plasma_frequency_eV": 6.41, "resistivity_times_mean_free_path_along_best_axis_1e-16_ohm_m2": 11.8, "resistivity_times_mean_free_path_along_worst_axis_1e-16_ohm_m2": 17.7, "spin_polarisation_of_current_percent": 15}, "structure": {"cell": {"a": 3.487, "c": 9.508}, "sites": [["Mn", "1a", 0, 0, 0], ["Au", "2g", 0, 0, 0.2997], ["Au", "2h", 0.5, 0.5, 0.146], ["Bi", "1d", 0.5, 0.5, 0.5]], "relaxed_in": "r²SCAN", "starting_structure": "a calculated one from the Alexandria database"}, "ground_state": {"method": "r²SCAN", "program": "dft", "energy_above_hull_meV_per_atom": 83, "magnetic_order": "ferromagnetic", "kind_of_order_is_decided_in_this_method": false}, "notes_on_the_results": {"notes": ["The plasma frequency is 6.41 eV in the ab plane and 5.33 along c, with a root mean square of 6.07.", "The resistivity times λ is 11.8 × 10⁻¹⁶ Ω m² in the ab plane and 17.7 along c, with a harmonic mean of 13.2.", "The mean plasma frequency is 4.60 eV for the majority spin and 3.96 eV for the minority spin, which add in squares. In these sums the two spins have 0.14 and 0.16 states per eV and atom, with root-mean-square velocities of 10.5 and 8.43 × 10⁵ m/s. With one relaxation time, the current's spin polarisation is 15%, in favour of the majority spin.", "The remaining notes are on the crystal's structure and ground state.", "The magnetic order is undecided, since the lowest states are too close to rank with confidence."]}, "run_times": {"this_property": ["r²SCAN single point with band energies (6 atoms, 784 k-points, bands at 72 k-points, spin-polarised): 33 s on 4 vCPUs (AMD EPYC).", "r²SCAN single point with band energies, 7 runs (6 atoms, 784 k-points, spin-polarised): from 10 s (bands at 420 k-points) to 27 s (bands at 320 k-points) on 16 vCPUs (AMD EPYC), summing to 1.8 min.", "BoltzTraP2, band interpolation and Boltzmann transport, 4 runs (6 atoms, 7 bands): from 15 s (72 irreducible k-points) to 25 s (1,085 irreducible k-points) on 4 vCPUs (AMD EPYC), summing to 77 s.", "Together these used 37 vCPU-minutes."]}}